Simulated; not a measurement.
{"step": "Ti(N(CH3)2)2Cl* → Ti(N(CH3)2)Cl* + N(CH3)2*", "face": "C54-TiSi₂(111)", "about": "Part of a network of reactions for the thermal atomic layer deposition of TiSi2 on itself. The slab was cut from the crystal at rev-vdW-DF2's lattice (a = 4.805, b = 8.267, c = 8.541 Å), and is 6.9 Å thick, with its lowest 42% of atoms held and Si outermost. In rev-vdW-DF2 it had the lowest surface energy of 26 endings of 9 low-index faces that aren't polar, each in its smallest cell, at chemical potentials midway between those of the film's equilibria with its two neighbouring solids. In rev-vdW-DF2's tests of this slab with Cl, CO and an adatom, a finer k-mesh than the energies' moved an energy of adsorption by up to 0.01 eV (1.1%), a wider cell (where the site was the same) by 0.006 eV (0.5%), and more held layers by 0.04 eV (3.5%), where the percentages are of those energies' mean size. The film is taken to be this form of the crystal, though it may grow in another, or be amorphous.", "method": "Plane-wave PAW DFT in our DFT code. rev-vdW-DF2 made the structures and vibrations, from starts that learned potentials proposed, and r²SCAN+rVV10, optB88-vdW and RPBE are single points on those structures. optB88-vdW is close kin to rev-vdW-DF2, so their agreement shows little, and RPBE has no dispersion, so it binds large fragments too weakly. A star marks what is adsorbed. Each fragment is alone in its cell on a clean face, where a film that grows is crowded and rough. Energies are electronic, with no zero-point energy unless they say so. The slab is Ti24Si48, with its lowest 30 atoms held, in a cell of 1.36 nm² by 25 Å, with a dipole correction. Its k-mesh is 2×2 shifted for structures and 3×3 for energies, which are extrapolated from a Gaussian smearing of 0.2 eV. Each energy had a search for lower electronic states. rev-vdW-DF2's also tested for a magnet, and the other methods have spin only where it found one. Wavenumbers are with the slab held still, so by the reduced mass the stretch of a bond to one of its atoms is too low, by up to about half where that atom is much the lighter. Reactants and products are each at their lowest found, and apart, from runs that aren't among those timed here. Atoms count as bonded within 1.22 times the sum of their covalent radii plus 0.1 Å, and hollows of different stacking aren't told apart.", "search": "The learned potential PET-MAD began 18 scans and 40 guesses with the bonds half made, and refined the lowest, which it also tried at 24 other places. Another learned potential climbed from 32 copies of the lowest tops. DFT tried 2 of the lowest paths, and a lower one may exist. Moves between sites and conformers are taken to be faster than the step. One calculator jumped between all these structures, which is the likely cause of any warning on its trajectory's energy.", "known_errors": ["Against 15 barriers of small molecules on Ru, Rh, Ir and NiAl, derived from measurements (three are those of functionals that match molecular beams, one of them RPBE), the mean absolute error was 0.41 eV (46% of the mean size) in rev-vdW-DF2, 0.50 (55%) in r²SCAN+rVV10, 0.35 (39%) in optB88-vdW and 0.16 (18%) in RPBE. On average rev-vdW-DF2 put the 7 from the gas 0.56 eV (77%) too low, the 5 splittings on the surface 0.29 eV (31%) too low and the 3 recombinations 0.28 eV (22%) too high. In rev-vdW-DF2, 29 differences between them of over 0.2 eV (0.87 on average) were 58% off, and 86% had the right sign. So rev-vdW-DF2 missed our pass mark (0.2 eV and 25%, with differences under 50% off and 85% right in sign). RPBE met it. Trends between faces are barely tested. No measured case had a halogen, a precursor or a large ligand, or was on Mo or a silicide.", "In all 26 whole reactions that were checked against tabulated enthalpies (of metal halides, carbonyls and RuO₄), all four methods put the way from the gaseous precursor to the film too far uphill, by a mean 1.6 to 1.9 eV a molecule (47% to 57% of the mean size). Their spread doesn't show this error, and how it's shared among the steps is unknown.", "A random 162 steps were searched again on PET-MAD alone, about three times as hard and from another seed. In rev-vdW-DF2 its top was over 0.1 eV lower (about 14% of a typical barrier) in 24, and that much higher in 11. Only 10 of the lower ones were converged saddles that lead to the products, and those were at most 0.5 eV lower.", "As a test of the program alone, VASP made r²SCAN+rVV10 single points on the same structures for 1099 steps of smaller fragments without spin. Its barriers differed from our DFT code's by a mean 0.004 eV (0.6% of their mean size), and by at most 0.03."], "outcome": "The top is a saddle that was converged on DFT's forces, with a negative curvature along its mode. DFT relaxations from its two sides gave the structures before and after it. Those could stop at 0.05 eV/Å, so either may be a shelf and no true minimum.", "top_above_the_reactants_eV": {"rev-vdW-DF2": 0.06, "r²SCAN+rVV10": 0.06, "optB88-vdW": 0.05, "RPBE": -0.03, "range": "0.09 eV, of values near zero (0.01 eV without RPBE)"}, "reaction_energy_eV": {"rev-vdW-DF2": -0.23, "r²SCAN+rVV10": -0.27, "optB88-vdW": -0.16, "RPBE": -0.2, "range": "0.11 eV, 51% of their mean size (0.11 eV without RPBE)", "signs": "agree"}, "rates": {"about": "By transition-state theory, at kT/h over the highest in free energy of the top and the two sides, with no tunnelling, diffusion or count of equivalent paths. Where two fragments meet, a constant is per site, and is to be multiplied by both coverages. The adsorbate's atoms vibrate harmonically on a rigid slab, with imaginary modes and those under 50 cm⁻¹ raised to that, which understates the entropy of what is loosely bound.", "°C": [200, 300, 400], "forward": {"rev-vdW-DF2_zero_point_change_to_the_top_eV": -0.02, "rev-vdW-DF2_prefactor_over_the_top_at_300_°C_per_s": "5.3e+12", "log10_rate_constant_per_s": {"rev-vdW-DF2": [12.3, 12.4, 12.5], "r²SCAN+rVV10": [12.2, 12.4, 12.4], "optB88-vdW": [12.4, 12.4, 12.5], "RPBE": [13.0, 13.1, 13.1], "range": [0.8, 0.7, 0.7], "range_without_RPBE": [0.2, 0.0, 0.1]}}, "backward": {"rev-vdW-DF2_zero_point_change_to_the_top_eV": -0.02, "rev-vdW-DF2_prefactor_over_the_top_at_300_°C_per_s": "3.7e+12", "log10_rate_constant_per_s": {"rev-vdW-DF2": [9.7, 10.2, 10.6], "r²SCAN+rVV10": [9.1, 9.7, 10.2], "optB88-vdW": [10.4, 10.8, 11.1], "RPBE": [10.7, 11.1, 11.4], "range": [1.6, 1.4, 1.2], "range_without_RPBE": [1.3, 1.1, 0.9]}}}, "in_rev-vdW-DF2": {"apart": {"Ti(N(CH3)2)2Cl*": "Ti to 3 Si and 2 Ti; N to 1 Si (×2)", "Ti(N(CH3)2)Cl*": "Ti to 4 Si and 2 Ti; N to 1 Si", "N(CH3)2*": "N to 1 Si and 1 Ti"}, "along_the_path": {"before": {"eV_against_the_top_on_the_structures_mesh": -0.07, "parting_Ti1–N15_Å": 2.33, "bonded": "Ti to 4 Si and 2 Ti; N to 1 Si (×2)"}, "top": {"eV_against_the_top_on_the_structures_mesh": 0.0, "parting_Ti1–N15_Å": 2.91, "bonded": "Ti to 4 Si and 2 Ti; N to 1 Si (×2)"}, "after": {"eV_against_the_top_on_the_structures_mesh": -0.06, "parting_Ti1–N15_Å": 3.58, "bonded": "Ti to 4 Si and 2 Ti; N to 1 Si (×2)"}}, "at_the_top": {"bonds_to_the_slab_Å": {"Ti1–Si(s)": [2.54, 2.67, 2.78, 3.03], "Ti1–Ti(s)": [2.96, 3.09], "N6–Si(s)": [1.86], "N15–Si(s)": [1.78]}, "own_bonds_Å": {"Ti1–N6": 2.21, "C2–N6": 1.48, "N6–C7": 1.48, "C11–N15": 1.46, "N15–C16": 1.46, "Ti1–Cl20": 2.28}, "bader_charge_e": -0.62, "bader_charges_e": {"Ti1": 1.41, "C2": 0.29, "N6": -1.39, "C7": 0.29, "C11": 0.33, "N15": -1.39, "C16": 0.33, "Cl20": -0.61}, "work_function_eV": {"clean": 4.68, "with_it": 4.2}, "d_band_centre_of_the_bonded_atoms_when_clean_eV": 1.08, "largest_move_of_a_slab_atom_Å": 0.36, "wavenumbers_cm-1": "42i 62 68 72 89 102 126 135 167 179 196 213 226 239 253 270 279 281 289 324 358 406 487 519 886 924 1009 1034 1067 1071 1099 1114 1125 1137 1202 1230 1381 1383 1406 1407 1413 1419 1427 1429 1432 1437 1445 1452 2877 2887 2894 2909 2934 2957 2959 2987 2993 2997 3008 3023", "structure_Å": "Ti1 0.00 0.00 1.00; C2 -2.69 -0.24 2.57; H3 -2.88 -1.08 1.89; H4 -2.18 -0.61 3.47; H5 -3.67 0.19 2.87; N6 -1.86 0.78 1.90; C7 -1.69 1.94 2.82; H8 -1.23 1.61 3.76; H9 -2.68 2.39 3.04; H10 -1.05 2.70 2.36; C11 1.98 -2.60 2.81; H12 2.36 -3.63 2.95; H13 2.75 -2.02 2.26; H14 1.84 -2.13 3.80; N15 0.73 -2.61 2.06; C16 -0.32 -3.35 2.76; H17 -0.02 -4.40 2.93; H18 -1.25 -3.35 2.17; H19 -0.52 -2.89 3.74; Cl20 1.26 0.59 2.80; Ti(s) -0.71 0.10 -1.88; Ti(s) 2.25 -0.68 -1.00; Si(s) 1.17 1.65 -0.55; Si(s) -1.49 -2.10 -0.59; Si(s) -2.30 1.32 0.18; Si(s) 0.77 -2.45 0.29"}}, "run_times": ["a search for a fragment's poses with the learned potential PET-MAD (92 atoms): 723 s on 16 vCPUs (AMD EPYC).", "a search for a step's saddles with the learned potential PET-MAD (92 atoms): 885 s on 16 vCPUs (AMD EPYC).", "rev-vdW-DF2 search for a saddle and its ends in our DFT code, with the learned potential PET-MAD choosing the steps (92 atoms): 859 s on 16 vCPUs (AMD EPYC).", "rev-vdW-DF2 relaxation of a slab in our DFT code (72 atoms): 25 s on 16 vCPUs (AMD EPYC).", "rev-vdW-DF2 single point on a slab in our DFT code, with a search for lower electronic states, 3 runs (72 to 92 atoms): 14 to 324 s each on 16 vCPUs (AMD EPYC).", "r²SCAN+rVV10 single point on a slab in our DFT code, with a search for lower electronic states, 2 runs (72 to 92 atoms): 85 to 208 s each on 16 vCPUs (AMD EPYC).", "optB88-vdW single point on a slab in our DFT code, with a search for lower electronic states, 2 runs (72 to 92 atoms): 27 to 69 s each on 16 vCPUs (AMD EPYC).", "RPBE single point on a slab in our DFT code, with a search for lower electronic states, 2 runs (72 to 92 atoms): 19 to 99 s each on 16 vCPUs (AMD EPYC, Intel Xeon).", "searches for saddles and their ends with a learned potential, and not DFT (92 atoms): 42 s on one shared H100.", "rev-vdW-DF2 force constants of an adsorbate by finite differences in our DFT code, 4 runs (92 atoms): 505 to 611 s each on 16 vCPUs (AMD EPYC)."]}